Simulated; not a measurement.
{"formula": "Na4LaSc3Se8", "space_group": "R-3m", "property": "relaxed structure and formation energy", "method": {"name": "r²SCAN", "program": "dft", "known_error": "On compounds other than oxides and halides in our tests, it missed measured formation enthalpies by 0.06 eV per atom and volumes by 1.6% on average. Its competing phases and elements may have used any of our builds. Put on one zero, their energies agreed within 0.13 meV per atom in nine of ten, but about one magnetic run in fifty ended in another state."}, "notes": ["A learned potential took the relaxation's first steps, and DFT finished it. No distortion of lower symmetry was looked for, except any that an order of spins or orbitals brings, so the crystal may be unstable against one.", "The hull is built from a list of measured and predicted phases of these elements, in the same method. Most of those were relaxed by a learned potential and then loosely by DFT, which in a few left the potential's cell as it was.", "In our tests the cohesive energies of 22 transition metals missed by 0.4 eV per atom on average, and a compound carries its elements' errors in proportion.", "A label such as Na1 counts that element's sites, in the structure's order.", "Our list of phases has no other structure of this formula, so none was compared.", "The gap in r²SCAN is typically 20 to 30% too narrow, by our tests."], "caution": "Some of these results are doubtful; see the notes after them.", "structure": {"cell": {"a": 8.096, "c": 20.691}, "sites": [["Na", "3a", 0, 0, 0], ["Na", "9e", 0.5, 0, 0], ["La", "3b", 0, 0, 0.5], ["Sc", "9d", 0.5, 0, 0.5], ["Se", "6c", 0, 0, 0.2391], ["Se", "18h", 0.1561, 0.8439, 0.0912]], "relaxed_in": "r²SCAN", "before_relaxation": {"source": "a calculated one from the Alexandria database", "space_group": "R-3m", "cell": {"a": 8.122, "c": 20.922}, "sites": [["Na", "3a", 0, 0, 0], ["Na", "9e", 0.5, 0, 0], ["La", "3b", 0, 0, 0.5], ["Sc", "9d", 0.5, 0, 0.5], ["Se", "6c", 0, 0, 0.2387], ["Se", "18h", 0.1562, 0.8438, 0.0918]]}}, "values": {"formation_energy_eV_per_atom": -1.857, "energy_above_hull_meV_per_atom": 31, "cohesive_energy_eV_per_atom": 4.39, "band_gap_eV": 1.81, "density_g_per_cm3": 4.23, "volume_Å3_per_atom": 24.47, "magnetic_order": "none", "dimensions_of_bonding": 3, "is_polar": false, "nearest_neighbours_Å": {"Sc–Se": 2.75, "Na–Se": 2.89, "La–Se": 2.93}, "neighbours": {"Na1": "6 Se at 2.89 Å [NaSe₆ octahedron, angles 82 to 98°]", "Na2": "6 Se (2 at 3.04 and 4 at 3.07 Å) [NaSe₆ octahedron, angles 83 to 97°]", "La": "6 Se at 2.93 Å [LaSe₆ octahedron, angles 86 to 94°]", "Sc": "6 Se (4 at 2.75 and 2 at 2.78 Å) [ScSe₆ octahedron, angles 86 to 94°]", "Se1": "3 Sc at 2.78 Å and 3 Na at 3.04 Å", "Se2": "2 Sc at 2.75 Å, 3 Na (1 at 2.89 and 2 at 3.07 Å) and 1 La at 2.93 Å"}, "lowest_mixture_of_other_formulas": [{"formula": "NaScSe2", "space_group": "R-3m", "share_of_atoms": 0.75, "formation_energy_eV_per_atom": -1.843, "structure_is_by_analogy": true}, {"formula": "NaLaSe2", "space_group": "R-3m", "share_of_atoms": 0.25, "formation_energy_eV_per_atom": -2.025, "structure_is_from": "the Materials Project"}], "energy_above_that_mixture_meV_per_atom": 31}, "notes_on_the_results": {"notes": ["Through its 6 Se, Na1 shares edges with 6 Na and 6 Sc, and corners with 6 La. Through its 6 Se, Na2 shares edges with 6 Na, 2 La and 4 Sc, and corners with 6 Sc. Through its 6 Se, La shares edges with 6 Na and 6 Sc, and corners with 6 Na. Through its 6 Se, Sc shares edges with 6 Na, 2 La and 4 Sc, and corners with 6 Na.", "The formation energy is relative to bcc Na, double hcp La, hcp Sc (ferromagnetic in r²SCAN, unlike the real metal; the moments lower that metal by about 40 meV per Sc atom) and trigonal Se.", "No moments survive from a start with parallel spins.", "Whether the band gap is direct is left open, since the calculated cell is nearly 4 copies of a smaller one, whose bands it folds together."]}, "run_times": {"relaxation_and_ground_state": ["The learned potential PET-MAD, first guess at the structure, which DFT may not use (16 atoms): 9 s on 4 vCPUs (AMD EPYC).", "r²SCAN single point, 2 runs (16 atoms): 12 s (3×3×3 k-mesh, spin-polarised) and 12 s (100 k-points) on 4 vCPUs (Intel Xeon).", "r²SCAN relaxation (16 atoms, 3×3×3 k-mesh, 4 steps): 15 s on 4 vCPUs (Intel Xeon).", "r²SCAN single point with band energies (16 atoms, 3×3×3 k-mesh, bands at 35 k-points): 14 s on 16 vCPUs (Intel Xeon).", "r²SCAN single point with band energies (16 atoms, 3×3×3 k-mesh, bands at 3 k-points): 8 s on 4 vCPUs (Intel Xeon).", "Together these used 7.5 vCPU-minutes."]}}